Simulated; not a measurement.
{"formula": "TiVCr", "space_group": "I4mm", "property": "Bader charges", "method": {"name": "r²SCAN, with Bader's analysis of the density", "program": "our DFT code", "known_error": "In our tests on over 100 crystals, our DFT code's and VASP's mean charges of an element differed by 0.01 e in the median, and by about 0.3 e at most, in perchlorates, where our DFT code's match a calculation with all the electrons."}, "notes": ["A Bader charge is not an oxidation state: in a salt it's usually smaller, and in an alloy it also counts how the atoms share the space.", "Our own script averages the atoms' charges, and gives any maximum of the density on a bond between two like atoms of a non-metal or metalloid to those atoms.", "Electrons between the atoms, as in an electride, count as an atom's unless the density has a maximum there.", "The remaining notes are on the crystal's structure and ground state.", "r²SCAN puts the magnetic metals Cr, Fe and Co too low in energy beside many of their compounds, so one that has been made can seem unstable, most of all where that element is among its competing phases.", "r²SCAN can give a metal moments that are too large, or that the real one lacks, and can choose the wrong order."], "values": {"mean_charges_e": {"Ti": 0.84, "V": -0.03, "Cr": -0.81}, "mean_basin_volumes_Å3": {"Ti": 12.3, "V": 14.4, "Cr": 16.7}}, "structure": {"cell": {"a": 3.052, "c": 9.322}, "sites": [["Ti", "2a", 0, 0, 0], ["V", "2a", 0, 0, 0.3139], ["Cr", "2a", 0, 0, 0.6747]], "relaxed_in": "r²SCAN", "starting_structure": "a calculated one from the Alexandria database"}, "ground_state": {"method": "r²SCAN", "program": "our DFT code", "energy_above_hull_meV_per_atom": 60, "magnetic_order": "antiferromagnetic"}, "notes_on_the_results": {"notes": ["The remaining notes are on the crystal's structure and ground state.", "The crystal's relaxation began in space group Cm with 3 atoms in the primitive cell, and ended within 0.03 Å of the higher symmetry of space group I4mm."]}, "run_times": {"this_property": ["Our DFT code, r²SCAN single point with Bader charges (6 atoms, 1,014 k-points, spin-polarised): 66 s on 4 vCPUs (Intel Xeon)."]}}